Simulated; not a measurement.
{"formula": "Ce3Y2ThN6", "space_group": "C2/m", "property": "magnetic ground state among collinear orders", "method": {"name": "r²SCAN", "program": "dft", "known_error": "On compounds of Ce, Yb and the actinides in our tests, it told rightly whether a magnet has a net moment or is an antiferromagnet in 29 of 41, and gave moments to 30 of 43 that have no magnetic order. Its competing phases and elements may have used any of our builds. Put on one zero, their energies agreed within 0.13 meV per atom in nine of ten, but about one magnetic run in fifty ended in another state."}, "notes": ["The moments are spins alone, and a site's is that within a sphere whose radius is about 0.4 of its atom's shortest bond.", "A label such as Ce1 counts that element's sites, in the structure's order.", "The values with spin–orbit coupling rest on a further run, with no atom moved and the spins started along c. All the others leave it out. A small change in Ce's spin doesn't show that the coupling matters little.", "r²SCAN leaves the 4f electron of trivalent Ce at the Fermi level, which can make an insulator a metal. A partly filled 4f shell has several states in r²SCAN, and a calculation can end in one that is up to 0.1 eV per atom above the lowest.", "r²SCAN can give a metal moments that are too large, or that the real one lacks, and can choose the wrong order.", "The moment on Ce is the spin alone, without the orbital moment, which opposes the spin and is usually larger."], "caution": "Some of these results are doubtful; see the notes after them.", "structure": {"cell": {"a": 6.173, "b": 10.696, "c": 6.2, "beta": 109.33}, "sites": [["Ce", "2a", 0, 0, 0], ["Ce", "4g", 0, 0.3315, 0], ["Y", "4h", 0, 0.1664, 0.5], ["Th", "2d", 0, 0.5, 0.5], ["N", "4i", 0.2448, 0, 0.7412], ["N", "8j", 0.2514, 0.1679, 0.2577]], "relaxed_in": "r²SCAN", "starting_structure": "a calculated one from the Alexandria database"}, "values": {"magnetic_order": "antiferromagnetic", "kind_of_order_is_decided_in_this_method": false, "net_moment_μB_per_formula_unit": 0.0, "site_moments_μB": {"Ce1": [0.65, -0.65], "Ce2": [0.65, -0.65]}, "with_spin_orbit": {"sizes_of_spin_moments_μB": {"Ce": 0.62}}, "without_it_on_the_same_k_points": {"sizes_of_spin_moments_μB": {"Ce": 0.64}}, "list_of_orders": [{"order": "the ground state's order (spins opposed in half of the Ce1–Ce2 pairs at 3.54 Å, none of the Ce2–Ce2 pairs at 3.54 Å and 2/5 at 6.18 Å)", "energy_meV_per_magnetic_atom": -0.8}, {"order": "spins opposed in none of the Ce1–Ce2 pairs at 3.54 Å, none of the Ce2–Ce2 pairs at 3.54 Å and 2/5 at 6.18 Å", "energy_meV_per_magnetic_atom": -0.7}, {"order": "spins opposed in none of the Ce1–Ce2 pairs at 3.54 Å, half of the Ce2–Ce2 pairs at 3.54 Å and half at 6.18 Å", "energy_meV_per_magnetic_atom": -0.2}, {"order": "parallel spins", "energy_meV_per_magnetic_atom": 0}, {"order": "spins opposed in all of the Ce1–Ce2 pairs at 3.54 Å, all of the Ce2–Ce2 pairs at 3.54 Å and 3/5 at 6.18 Å", "energy_meV_per_magnetic_atom": 0.2}]}, "ground_state": {"method": "r²SCAN", "program": "dft", "energy_above_hull_meV_per_atom": 16}, "notes_on_the_results": {"notes": ["By their coarse meshes of k-points, the list's energies can be several meV off.", "The magnetic order is undecided, since the lowest states are too close to rank with confidence. One of them has a net moment of 2.2 μB per formula unit, and the values are for another. Spins are opposed in half of the Ce1–Ce2 pairs at 3.55 Å and in half at 3.57 Å. The spins form (010) layers 1.8 Å apart, three up and three down.", "This is the lowest state found from 15 collinear starts. The list's distances and energies, per Ce, are from rougher runs with fewer k-points, on the structure relaxed from parallel spins. With the two compared states relaxed and with the full k-points, this state lies 3.0 meV per Ce below parallel spins. The list leaves out further states, from −0.2 up."]}}